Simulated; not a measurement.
{"formula": "FeBO3", "space_group": "P2_1/c", "property": "relaxed structure and formation energy", "method": {"name": "r²SCAN+U (U = 2.5 eV on Fe)", "program": "dft", "known_error": "On oxides and halides with a U in our tests, it missed measured formation enthalpies by 0.03 eV per atom and volumes by 1% on average. Its competing phases and elements may have used any of our builds. Put on one zero, their energies agreed within 0.13 meV per atom in nine of ten, but about one magnetic run in fifty ended in another state."}, "notes": ["A learned potential took the relaxation's first steps, and DFT finished it. No distortion of lower symmetry was looked for, except any that an order of spins or orbitals brings, so the crystal may be unstable against one.", "The hull is built from a list of measured and predicted phases of these elements, in the same method. Most of those were relaxed by a learned potential and then loosely by DFT, which in a few left the potential's cell as it was.", "The energies of the metals with a U, and of O₂, F₂ and Cl₂, each have a shift that is fitted to measured formation enthalpies.", "A label such as O1 counts that element's sites, in the structure's order.", "The formation energy is relative to Fe's fitted energy, α-rhombohedral B and O₂'s fitted energy.", "In our tests on oxides, the gap in r²SCAN with a U missed measured ones by 0.5 eV on average, and was about as often too wide as too narrow.", "r²SCAN+U can choose the wrong magnetic order, or give one to a crystal that really has none."], "structure": {"cell": {"a": 4.668, "b": 5.019, "c": 10.22, "beta": 113.84}, "sites": [["Fe", "4e", 0.1977, 0.1414, 0.217], ["B", "4e", 0.1096, 0.5928, 0.096], ["O", "4e", 0.018, 0.207, 0.8415], ["O", "4e", 0.101, 0.656, 0.9538], ["O", "4e", 0.4023, 0.0197, 0.6964]], "relaxed_in": "r²SCAN+U (U = 2.5 eV on Fe)", "before_relaxation": {"source": "a calculated one from the Alexandria database", "space_group": "P2_1/c", "cell": {"a": 4.734, "b": 5.079, "c": 10.318, "beta": 113.48}, "sites": [["Fe", "4e", 0.1978, 0.1449, 0.217], ["B", "4e", 0.1108, 0.596, 0.0956], ["O", "4e", 0.0162, 0.203, 0.8432], ["O", "4e", 0.0966, 0.6537, 0.9514], ["O", "4e", 0.4014, 0.0122, 0.6948]]}}, "values": {"formation_energy_eV_per_atom": -2.063, "energy_above_hull_meV_per_atom": 132, "band_gap_eV": 2.72, "gap_is_direct": false, "least_direct_gap_eV": 2.73, "density_g_per_cm3": 3.48, "volume_Å3_per_atom": 10.95, "magnetic_order": "antiferromagnetic", "kind_of_order_is_decided_in_this_method": true, "net_moment_μB_per_formula_unit": 0.0, "dimensions_of_bonding": 3, "is_polar": false, "nearest_neighbours_Å": {"B–O": 1.44, "Fe–O": 1.89}, "neighbours": {"Fe": "5 O at 1.89 to 2.01 Å [distorted FeO₅ square pyramid]", "B": "4 O at 1.44 to 1.54 Å", "O1": "1 B at 1.44 Å and 2 Fe at 1.94 and 1.99 Å", "O2": "2 B at 1.47 and 1.54 Å (85° apart) and 1 Fe at 2.01 Å", "O3": "1 B at 1.45 Å and 2 Fe at 1.89 and 2.00 Å"}, "shortest_distances_of_other_pairs_Å": {"Fe–Fe": 3.34}, "lowest_mixture_of_other_formulas": [{"formula": "Fe3BO6", "space_group": "Pnma", "share_of_atoms": 0.667, "formation_energy_eV_per_atom": -1.946, "structure_is_from": "the Materials Project"}, {"formula": "B2O3", "space_group": "P3_121", "share_of_atoms": 0.333, "formation_energy_eV_per_atom": -2.632, "structure_is_from": "the Materials Project"}], "energy_above_that_mixture_meV_per_atom": 112}, "measured": ["Measured on FeBO3 (trigonal, R-3c): density 4.28 g/cm³ (298 K, X-ray density).", "Measured on FeBO3 (R-3c): volume 8.95 Å³/atom (diffraction)."], "notes_on_the_results": {"notes": ["Through its 5 O, Fe shares an edge with 1 B, and corners with 4 Fe (Fe–O–Fe 117 to 137°) and 4 B. Through its 4 O, B shares edges with 1 Fe and 1 B, and corners with 4 Fe.", "The crystal lies 132 meV per atom above another structure of this formula, a measured one (COD 1511131) in space group R-3c. That structure has a formation energy of −2.195 eV per atom and 9.1 Å³ per atom, and is listed with 10 atoms in its primitive cell. On its own mesh of k-points, that structure's gap is 2.6 eV in r²SCAN+U (a full calculation may find another magnetic order, and a gap that differs by about 1 eV).", "Occupations of the d shells' natural orbitals, out of 1 for each spin, with U = 2.5 eV on Fe: Fe, majority 1.00, 0.99 × 4 and minority 0.27, 0.20, 0.14, 0.10, 0.08.", "The band gap is indirect, from a point near k = (0.22, 0, −0.5) to the zone-boundary point k = (0.5, 0.5, 0). The least direct gap lies at the zone-boundary point k = (0.5, 0.5, 0). Here k is in the reciprocal axes of the conventional cell."]}, "run_times": {"relaxation_and_ground_state": ["The learned potential PET-OMat, first guess at the structure, which DFT may not use (20 atoms): 12 s on 4 vCPUs (AMD EPYC).", "r²SCAN+U single point, 7 runs (20 atoms, 48 k-points): from 5 s (light settings) to 10 s (spin-polarised, light settings) on 4 vCPUs (AMD EPYC), summing to 59 s.", "r²SCAN+U single point, 13 runs (spin-polarised): from 4 s (40 atoms, 24 k-points, light settings) to 27 s (40 atoms, 32 k-points, light settings) on 16 vCPUs, summing to 2.1 min.", "r²SCAN+U relaxation, 2 runs (20 atoms, 48 k-points, spin-polarised, 6 steps): 10 to 13 s each on 16 vCPUs (AMD EPYC).", "r²SCAN+U single point with band energies, 3 runs (20 atoms, 180 k-points, spin-polarised): from 17 s (bands at 56 k-points) to 46 s (bands at 110 k-points) on 16 vCPUs, summing to 1.8 min.", "Together these used 74 vCPU-minutes."]}}